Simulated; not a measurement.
{"subject": "a clean grain boundary", "material": "W (bcc)", "boundary": "Σ79 (11 1 6)[11-2] symmetric tilt boundary", "method": "Plane-wave PAW DFT in our DFT code, at 0 K, without vibrations or spin–orbit coupling. The cell is a periodic bicrystal of 102 atoms, with two equivalent boundaries about 13 Å apart. r²SCAN relaxed its atoms (to 0.01 eV/Å, from a shaken start in place of the program's test for saddles) and its third vector, with the other two held at r²SCAN's bulk lattice. The boundary's energy is the bicrystal's excess over the perfect crystal, on the same k-points in the plane. The work of separation is the energy to part one boundary into two faces in the same repeat, so it has no plastic work and no larger reconstruction. The faces are as the cut leaves them, and may keep part of the boundary. r²SCAN relaxed the faces on a coarser mesh, and their energy is on the bicrystal's. The values in PBEsol and RPBE are single points on r²SCAN's structures, scaled evenly to each method's own bulk volume. The bicrystal's mesh has 54 k-points, a Gaussian smearing of 0.15 eV is extrapolated to none, and the smooth cutoff's middle is 450 eV in r²SCAN, 450 eV in PBEsol and 450 eV in RPBE. The search for lower electronic states was on for these energies.", "search": "Potentials only proposed the structures. 2,219 trials, many with annealing, varied the grains' slide and the boundary's number of atoms, in repeats of up to 2 coincidence cells. Most ran on the learned potential NEP89, and the learned potential PET-MAD ranked the best. The first two searches, which were independent, ended on the same energy. r²SCAN relaxed 5 candidates, and this is the lowest that ended soundly, or the simplest within 0.003 J/m² plus 0.7% of it. The cut is the weakest that the potential found among 88 flat and wavy ones, with the two weakest compared in r²SCAN.", "lab_check": "This sort missed its lab check, of clean boundaries in metals. The median of three of our higher-energy boundaries stood for a polycrystal. The energies were measured hot, and ours are at 0 K. Works of separation are unchecked.", "our_tests": "These are of samples from all our crystals. Of 62 boundaries searched again, about three times as long and from other seeds, 4 fell by 3 to 5% in energy and no other by over 1%. In 30, grains 1.7 times as thick changed the energy by 1.3% on average (at most 6.5%), and the excess volume by 0.03 Å (10% of its mean). Relaxing 13 again, with no symmetry and the program's own tolerances and test for saddles, left 12 within 0.5%, while one grain of the other transformed. On six, VASP's r²SCAN was within 3% of our DFT code's in the work of separation, and in the energy within 4%, or 0.003 J/m² for a twin of 0.02.", "geometry": {"relation": "The upper grain is the lower one turned by 180° about the boundary's normal.", "disorientation_deg": 34.0, "lower_grain's_directions": {"x": "[11-2]", "y": "[-4 14 5]"}, "r²SCAN_lattice_constants_A": [3.169, 3.169, 3.169], "in_series": ["symmetric tilt about [11-2], at 111.5° (the tilt angle, which is 0° on (1-10))"]}, "boundary_energy_J_m2": {"r²SCAN": 3.038, "PBEsol": 2.91, "RPBE": 2.706}, "work_of_separation_J_m2": {"r²SCAN": 4.93, "PBEsol": 5.13, "RPBE": 4.27}, "agreement": "The methods agree on the sign of the boundary's energy, and span 11% of r²SCAN's value. The methods agree on the sign of the work of separation, and span 17% of r²SCAN's value.", "r²SCAN_plain_faces": {"about": "r²SCAN relaxed the perfect crystal's slab, 14 Å thick or more and in its smallest repeat, at the flat cut on this plane that the potential found weakest. Where the grains' planes differ, it's the mean of their two slabs. The work to those faces is the work of that cleaving less the boundary's energy.", "work_of_cleaving_the_perfect_crystal_J_m2": 7.94, "work_of_separation_to_those_faces_J_m2": 4.91}, "r²SCAN_form": {"about": "A bond joins atoms within 3.83 Å. An atom is disturbed if its nearest shells, of twelve or more atoms, lie, as a root mean square, over a tenth of the shortest bond from their places in either grain. A hole's radius is the distance from its middle to the nearest nucleus. Counts are for one boundary.", "excess_volume_A3_per_A2": 0.37, "repeat_in_coincidence_cells": 1, "repeat's_area_A2": 63.1, "the_boundary's_plane_is": "no mirror or glide plane", "disturbed_atoms_per_nm2": 31.7, "net_bonds_missing_per_nm2": 9.5, "bonds_cut_in_separation_per_nm2": 55.5, "shortest_distances_A": {"bicrystal": {"W–W": 2.43}, "bulk": {"W–W": 2.74}}, "roomiest_hole's_radius_A": {"bicrystal": 2.26, "bulk": 1.77}}, "r²SCAN_sites": {"about": "The 12 most disturbed of the boundary's unlike sites, and then the bulk's.", "columns": ["element", "height_over_the_boundary_A", "in_each_repeat", "bonds", "shortest_bond_A", "mean_bond_A", "voronoi_volume_A3", "bader_charge_e"], "rows": [["W", -0.25, 1, 12, 2.47, 2.89, 15.6, -0.2], ["W", -0.23, 1, 12, 2.55, 2.92, 17.3, -0.04], ["W", 0.88, 1, 12, 2.43, 2.9, 16.3, -0.16], ["W", 0.04, 1, 15, 2.67, 3.1, 18.4, 0.08], ["W", -0.29, 1, 14, 2.72, 3.02, 18.0, 0.08], ["W", 0.98, 1, 14, 2.57, 3.04, 17.2, 0.07], ["W", 1.08, 1, 14, 2.65, 3.07, 18.2, 0.03], ["W", -1.42, 1, 13, 2.43, 2.98, 16.2, -0.16], ["W", -0.71, 1, 16, 2.68, 3.19, 19.2, 0.07], ["W", -1.51, 1, 13, 2.57, 2.96, 16.9, 0.01], ["W", 1.42, 1, 14, 2.69, 3.05, 17.9, 0.05], ["W", 1.99, 1, 13, 2.55, 2.96, 16.5, -0.1], ["W", "bulk", null, 14, 2.74, 2.93, 15.9, 0.0]]}, "r²SCAN_other_forms": [{"repeat_in_coincidence_cells": 1, "boundary_energy_J_m2": 3.042, "excess_volume_A3_per_A2": 0.34}, {"repeat_in_coincidence_cells": 1, "boundary_energy_J_m2": 3.063, "excess_volume_A3_per_A2": 0.37}], "r²SCAN_structure": {"about": "The relaxed bicrystal, in Cartesian Å. One boundary lies at z = 13.23, and the other at about 0.", "cell": [[7.762, 0.0, 0.0], [1.294, 8.131, 0.0], [0.0, 0.0, 26.463]], "atoms": ["W 7.11 2.60 0.04", "W 1.88 7.94 0.88", "W 1.85 2.76 0.98", "W 3.16 5.57 1.08", "W 3.20 0.45 1.42", "W 4.55 3.45 1.88", "W 5.83 6.31 1.99", "W 5.82 1.04 2.18", "W 7.15 3.93 2.40", "W 8.39 6.72 2.71", "W 0.61 1.52 2.98", "W 1.92 4.39 3.22", "W 3.23 7.26 3.46", "W 3.22 2.00 3.73", "W 4.52 4.93 4.01", "W 5.81 7.81 4.22", "W 5.82 2.55 4.49", "W 7.11 5.43 4.73", "W 7.11 0.18 4.97", "W 0.64 3.06 5.23", "W 1.93 5.95 5.48", "W 1.93 0.69 5.74", "W 3.22 3.58 6.01", "W 4.52 6.47 6.25", "W 4.52 1.21 6.49", "W 5.81 4.09 6.74", "W 7.11 6.98 6.99", "W 7.11 1.73 7.26", "W 8.39 4.60 7.50", "W 1.93 7.50 7.74", "W 1.93 2.25 8.02", "W 3.21 5.13 8.26", "W 4.51 8.02 8.51", "W 4.51 2.75 8.76", "W 5.80 5.64 8.98", "W 5.80 0.40 9.24", "W 7.10 3.25 9.54", "W 8.41 6.12 9.71", "W 0.66 0.93 10.06", "W 1.91 3.80 10.34", "W 3.21 6.70 10.52", "W 3.23 1.45 10.81", "W 4.51 4.28 10.95", "W 5.83 7.24 11.20", "W 5.83 1.86 11.65", "W 7.10 4.74 11.72", "W 8.42 7.54 11.81", "W 0.65 2.55 12.52", "W 2.04 0.24 12.94", "W 4.64 5.91 12.98", "W 3.41 3.07 13.00", "W 1.95 5.53 13.28", "W 7.18 0.19 14.11", "W 7.21 5.38 14.21", "W 5.89 2.56 14.31", "W 5.86 7.68 14.65", "W 4.51 4.68 15.11", "W 3.23 1.82 15.22", "W 3.24 7.09 15.41", "W 1.90 4.20 15.63", "W 0.67 1.41 15.94", "W 8.45 6.61 16.21", "W 7.13 3.75 16.45", "W 5.82 0.87 16.70", "W 5.84 6.13 16.97", "W 4.53 3.20 17.24", "W 3.25 0.32 17.46", "W 3.23 5.58 17.72", "W 1.94 2.70 17.96", "W 1.95 7.95 18.21", "W 8.42 5.07 18.47", "W 7.12 2.18 18.71", "W 7.13 7.44 18.97", "W 5.84 4.55 19.24", "W 4.54 1.66 19.48", "W 4.54 6.92 19.72", "W 3.24 4.04 19.97", "W 1.95 1.15 20.22", "W 1.94 6.40 20.49", "W 0.66 3.53 20.73", "W 7.13 0.63 20.97", "W 7.13 5.88 21.26", "W 5.84 3.00 21.49", "W 4.55 0.11 21.74", "W 4.54 5.38 21.99", "W 3.26 2.49 22.21", "W 3.25 7.73 22.48", "W 1.95 4.89 22.78", "W 0.65 2.01 22.94", "W 8.40 7.20 23.29", "W 7.15 4.33 23.58", "W 5.84 1.43 23.75", "W 5.83 6.68 24.04", "W 4.54 3.85 24.18", "W 3.23 0.89 24.43", "W 3.22 6.27 24.88", "W 1.96 3.39 24.95", "W 0.64 0.59 25.04", "W 8.41 5.59 25.75", "W 7.02 7.89 26.17", "W 4.42 2.22 26.21", "W 5.65 5.06 26.23"]}, "run_times": ["search for the boundary's low forms, on the learned potential NEP89 (in LAMMPS) and the learned potential PET-MAD, 2 runs: 395 to 1,018 s each on 16 vCPUs (AMD EPYC).", "r²SCAN relaxation of the bulk, in our DFT code (1 atoms): 18 s on 16 vCPUs (AMD EPYC).", "r²SCAN relaxation of one form of the boundary, with single points of it and of the perfect crystal, in our DFT code, 4 runs (100 to 102 atoms): 480 to 974 s each on 16 vCPUs (AMD EPYC, AMD EPYC 9755, AMD EPYC 9R45, Intel Xeon 6975P-C).", "r²SCAN relaxation of one form of the boundary, with single points of it and of the perfect crystal, in our DFT code (196 atoms): 1,893 s on 32 vCPUs (AMD EPYC 9755).", "r²SCAN single points of the bicrystal and the perfect crystal, in our DFT code, 3 runs (100 to 102 atoms): 1,813 to 2,066 s each on 32 vCPUs (AMD EPYC 9755, Intel Xeon).", "search for the weakest cut, on the learned potential PET-MAD (102 atoms): 91 s on 16 vCPUs (AMD EPYC).", "r²SCAN relaxation and single point of the cleaved cell, in our DFT code, 2 runs (102 atoms): 1,733 to 6,632 s each on 32 vCPUs (AMD EPYC 9755).", "PBEsol relaxation of the bulk, in our DFT code (1 atoms): 13 s on 16 vCPUs (AMD EPYC).", "PBEsol single points of the bicrystal and the perfect crystal, in our DFT code (102 atoms): 1,347 s on 16 vCPUs (Intel Xeon).", "PBEsol single point of the cleaved cell, in our DFT code (102 atoms): 571 s on 32 vCPUs (Intel Xeon).", "RPBE relaxation of the bulk, in our DFT code (1 atoms): 14 s on 16 vCPUs (AMD EPYC).", "RPBE single points of the bicrystal and the perfect crystal, in our DFT code, in which at least one calculation stopped for want of memory: 838 s on 16 vCPUs (Intel Xeon).", "RPBE single points of the bicrystal and the perfect crystal, in our DFT code (102 atoms): 1,292 s on 32 vCPUs (AMD EPYC 9755).", "RPBE single point of the cleaved cell, in our DFT code (102 atoms): 478 s on 32 vCPUs (Intel Xeon).", "search for the perfect crystal's weakest flat cut, on the learned potential PET-MAD (56 atoms): 35 s on 8 vCPUs (AMD EPYC).", "r²SCAN relaxation and single point of the cleaved cell, in our DFT code (56 atoms): 776 s on 16 vCPUs (AMD EPYC)."]}